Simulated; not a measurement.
{"material": "amorphous SiO₂/largely crystalline HfO₂ with an oxide layer of 50% Ge and 50% V, at 3.6×10¹⁴ cations/cm²", "family": "thinner and thicker dipole layers between amorphous silica and largely crystalline hafnia", "design": {"dopant": "V", "codopant": "Ge", "share": 50, "cations": 4}, "added_cations_1e14_per_cm2": {"Ge": 1.81, "V": 1.81}, "method": "Learned potentials made this structure. NEP89 quenched the two films, and PET-MAD relaxed them, and then, with every mass set to 25 u, melted the middle of the stack at 5000 K, held it at 3200 K for 4.5 ps, cooled it to 1400 K in 9 ps and then to 100 K, and relaxed it. r²SCAN at 500 eV (PAW, Γ point, dipole correction) then relaxed it for up to 12 steps, towards 0.12 eV/Å. Atoms tagged 0 stayed where the potentials put them, and those tagged 2 moved as one body. The undoped stacks' and crystalline oxides' values were calculated beforehand in the DFT code, with the same PAW files. A threshold shift is the vacuum step of a blank, which is the same stack with a layer of HfO₂, less this stack's. The blank's layer has as many cations as this one. What HSE06 adds to the blank is taken from a blank with eight. No cell was tested for whether bonds still join the silica to the hafnia.", "check_against_measurements": "At this dose the method failed its check. With La, Al and Y, mean shifts from the blank were 0.165 V off, where predicting no shift gives 0.166, though the three came out in the measured order. From the stack with no layer, which wasn't the check's zero, they were 0.05 V off. The measured values were interpolated or scaled from other doses, and the other elements and quantities are unchecked at this one. No measured shift was compared for Ge. No measured shift was compared for V.", "limits": "There is no silicon channel, gate metal or fixed charge, and the layer was put at the interface by hand. The potentials have no explicit long-range electrostatics. PET-MAD's energies favour large dipoles more than r²SCAN's do, so it probably exaggerates differences between layers. The slab's free faces can set its gap. The melt's height is fixed by an assumed volume for each oxide, which the added thickness mostly repeats.", "note": "This is one small glass. Its step scatters from glass to glass by 0.6 to 1.2 V, depending on the layer, so only the mean of many is a prediction. A state's shares are as the DFT code divides it among the atoms, and another division would give other shares.", "zero_of_the_shifts": "The blank only adds HfO₂ to HfO₂, which should shift nothing, yet its vacuum step lies 0.21 ± 0.05 V from that of the stack with no layer, for an unknown cause. So the zero of these shifts is unsure by about that much, and those from the blank were mostly more negative than the measured ones. This layer's mean shift is negative from the blank and positive from the stack with no layer, so the calculation doesn't show which way it moves a threshold.", "threshold_shift_of_all_cells_V": {"mean": -0.14, "standard_error": 0.072, "cells": 121, "mean_from_the_stack_with_no_layer": 0.063}, "r2SCAN": {"vacuum_step_hafnia_less_silica_eV": -1.523, "slab_gap_eV": 2.835, "highest_filled_state_shares": {"O": 0.95, "Si": 0.0, "Hf": 0.04, "V": 0.0, "Ge": 0.0}, "lowest_empty_state_shares": {"O": 0.26, "Si": 0.0, "Hf": 0.03, "V": 0.7, "Ge": 0.0}, "threshold_shift_V": 0.334, "largest_force_left_eV_per_angstrom": 0.112, "dopants": {"Ge": {"effective_coordination_number": 3.99, "oxygen_bond_angstrom": 1.74, "share_of_its_oxygens_on_Si": 1.0, "share_of_its_oxygens_on_Hf": 0.0}, "V": {"effective_coordination_number": 3.82, "oxygen_bond_angstrom": 1.709, "share_of_its_oxygens_on_Si": 0.25, "share_of_its_oxygens_on_Hf": 0.88}}, "Si_O_Si_bridges": 38, "oxygens_on_one_Si": 20, "O_O_bonds": 0}, "structure_from_the_learned_potentials": {"cell_angstrom": [10.5, 10.5, 28.0], "elements": "O O Si O O O O O O O Si O O O Si Si O O Si Si O O Si Si O O Si O Si Si O Si Si Si Si Si O Si Si O Si O Si O O O O O Si O O O O O O Si O O O O O O O Si O O Si O O O O O O Hf Hf Hf O O O Hf O O O O O Hf O O O Hf Hf Hf O O O Hf O O O O O Hf O O O O O O O Hf O O O O Hf O Hf O O Hf Hf O O O Hf O O O O O Hf O Hf Hf Hf Hf O Hf O O O Hf O Hf O V O Ge O V O O O Ge O O O", "tags": "1010001011010010111101101000001110001111111110101111000010000010000101112211222121112211111212222121121221212212111112122111222222211112111222211111111111111", "positions_angstrom": [[8.584, 8.66, 10.143], [10.096, 2.97, 6.094], [5.84, 1.846, 10.779], [10.276, 7.886, 8.217], [8.275, 9.634, 7.574], [0.673, 5.413, 7.336], [8.251, 4.758, 10.452], [6.567, 9.819, 5.429], [0.207, 8.708, 11.745], [7.006, 2.729, 14.846], [7.968, 6.648, 6.443], [1.583, 9.139, 16.623], [10.433, 0.871, 7.639], [6.603, 4.826, 8.435], [4.964, 6.934, 12.114], [10.237, 1.318, 6.084], [1.402, 5.763, 12.258], [7.181, 4.116, 18.59], [8.097, 1.646, 15.516], [1.197, 9.902, 11.18], [8.426, 7.992, 5.587], [9.387, 1.692, 14.575], [8.218, 7.489, 17.151], [3.906, 7.888, 7.993], [2.833, 9.82, 11.329], [9.047, 0.356, 5.46], [1.273, 0.52, 8.47], [5.052, 3.951, 6.614], [8.095, 9.594, 5.961], [8.754, 8.41, 8.526], [8.846, 6.733, 12.01], [4.347, 9.489, 10.768], [6.552, 3.257, 13.307], [2.573, 0.771, 5.93], [4.541, 2.48, 7.064], [5.128, 10.182, 6.094], [5.357, 0.288, 10.519], [0.558, 10.154, 15.733], [9.116, 8.314, 11.676], [6.284, 6.266, 11.435], [7.72, 5.591, 11.726], [5.06, 8.541, 11.86], [2.242, 5.736, 10.88], [7.496, 4.514, 12.933], [3.678, 6.384, 11.264], [2.347, 10.496, 7.365], [7.473, 0.167, 15.263], [4.578, 6.407, 7.844], [7.808, 3.89, 9.182], [1.566, 7.694, 19.029], [6.622, 2.06, 12.218], [6.957, 2.535, 9.705], [7.896, 7.128, 8.012], [5.435, 1.147, 6.776], [3.135, 2.264, 6.268], [9.962, 4.317, 7.056], [1.742, 3.338, 14.176], [4.354, 2.448, 8.671], [2.32, 7.533, 7.754], [6.473, 6.124, 6.086], [8.878, 5.3, 6.333], [1.109, 0.936, 5.249], [4.14, 8.624, 9.414], [0.96, 6.769, 8.23], [9.624, 3.639, 8.503], [4.681, 8.892, 6.979], [5.628, 5.337, 7.237], [1.841, 1.777, 9.351], [3.78, 10.468, 5.17], [0.732, 0.76, 11.912], [4.393, 2.575, 11.139], [0.909, 9.918, 9.58], [5.781, 5.602, 20.819], [7.035, 2.1, 22.401], [0.37, 1.972, 18.485], [1.641, 4.476, 16.275], [8.504, 5.604, 21.006], [5.781, 2.101, 20.818], [5.743, 0.351, 22.775], [4.046, 6.726, 15.443], [5.742, 7.357, 22.775], [4.656, 7.226, 19.278], [1.954, 0.675, 18.577], [7.687, 8.093, 15.707], [0.489, 3.853, 22.767], [9.62, 7.352, 21.294], [8.387, 5.931, 16.829], [9.47, 8.226, 17.886], [6.931, 7.498, 18.199], [3.469, 2.018, 18.201], [5.06, 3.512, 15.762], [7.038, 9.099, 22.401], [5.474, 2.252, 17.304], [3.256, 2.103, 21.015], [5.784, 9.098, 20.817], [9.618, 3.852, 21.293], [0.489, 0.352, 22.768], [4.439, 8.543, 17.096], [8.505, 9.102, 21.007], [4.498, 3.915, 19.169], [0.112, 3.083, 16.718], [4.368, 7.355, 21.305], [8.248, 9.112, 12.85], [8.185, 7.351, 22.824], [2.93, 3.853, 22.827], [2.643, 5.624, 14.833], [5.742, 3.855, 22.776], [0.384, 5.419, 17.709], [8.183, 3.852, 22.819], [1.78, 9.101, 22.4], [3.245, 3.134, 16.383], [0.488, 7.352, 22.768], [1.959, 3.357, 18.608], [9.831, 0.366, 19.307], [5.676, 5.482, 18.629], [2.958, 5.819, 17.32], [6.727, 1.896, 18.746], [0.532, 5.596, 20.811], [10.272, 3.607, 12.687], [1.782, 5.6, 22.399], [7.037, 5.602, 22.4], [8.155, 2.225, 17.054], [4.639, 0.485, 19.176], [3.749, 0.589, 16.411], [9.619, 0.353, 21.295], [3.253, 9.105, 21.015], [2.929, 0.353, 22.83], [3.254, 5.604, 21.013], [0.528, 2.1, 20.813], [8.185, 0.351, 22.822], [4.37, 0.353, 21.306], [7.082, 10.486, 18.513], [9.078, 4.244, 17.498], [0.512, 9.349, 18.549], [5.68, 9.085, 18.724], [4.37, 3.855, 21.304], [0.074, 5.226, 14.892], [0.537, 1.819, 13.538], [3.496, 8.689, 14.755], [0.53, 9.098, 20.813], [8.502, 2.102, 21.006], [1.782, 2.102, 22.399], [2.928, 7.353, 22.828], [1.854, 5.818, 18.953], [9.69, 3.548, 19.229], [0.794, 4.672, 13.489], [1.476, 0.528, 14.765], [3.167, 2.76, 9.897], [10.376, 0.366, 16.987], [3.323, 9.516, 16.204], [5.064, 3.668, 13.783], [5.373, 5.344, 16.482], [4.974, 6.654, 13.704], [8.331, 9.274, 14.606], [1.296, 6.472, 9.796], [2.43, 4.264, 10.227], [10.054, 9.24, 14.87]]}, "structure_after_r2SCAN": {"cell_angstrom": [10.5, 10.5, 28.0], "elements": "O O Si O O O O O O O Si O O O Si Si O O Si Si O O Si Si O O Si O Si Si O Si Si Si Si Si O Si Si O Si O Si O O O O O Si O O O O O O Si O O O O O O O Si O O Si O O O O O O Hf Hf Hf O O O Hf O O O O O Hf O O O Hf Hf Hf O O O Hf O O O O O Hf O O O O O O O Hf O O O O Hf O Hf O O Hf Hf O O O Hf O O O O O Hf O Hf Hf Hf Hf O Hf O O O Hf O Hf O V O Ge O V O O O Ge O O O", "tags": "1010001011010010111101101000001110001111111110101111000010000010000101112211222121112211111212222121121221212212111112122111222222211112111222211111111111111", "positions_angstrom": [[8.595, 8.668, 10.126], [10.096, 2.97, 6.094], [5.886, 1.812, 10.708], [10.276, 7.886, 8.217], [8.275, 9.634, 7.574], [0.673, 5.413, 7.336], [8.282, 4.714, 10.423], [6.567, 9.819, 5.429], [0.246, 8.696, 11.711], [7.103, 2.646, 14.728], [7.968, 6.648, 6.443], [1.674, 8.995, 16.421], [10.433, 0.871, 7.639], [6.603, 4.826, 8.435], [5.02, 6.891, 12.035], [10.237, 1.318, 6.084], [1.445, 5.829, 12.257], [7.296, 3.994, 18.394], [8.166, 1.529, 15.369], [1.241, 9.876, 11.144], [8.426, 7.992, 5.587], [9.428, 1.561, 14.399], [8.301, 7.351, 16.997], [3.906, 7.888, 7.993], [2.872, 9.796, 11.32], [9.047, 0.356, 5.46], [1.273, 0.52, 8.47], [5.052, 3.951, 6.614], [8.095, 9.594, 5.961], [8.754, 8.41, 8.526], [8.911, 6.706, 11.951], [4.382, 9.468, 10.757], [6.643, 3.218, 13.204], [2.573, 0.771, 5.93], [4.541, 2.48, 7.064], [5.128, 10.182, 6.094], [5.398, 0.252, 10.477], [0.646, 10.012, 15.544], [9.161, 8.291, 11.627], [6.348, 6.251, 11.351], [7.775, 5.576, 11.678], [5.099, 8.504, 11.832], [2.271, 5.722, 10.872], [7.562, 4.506, 12.894], [3.731, 6.349, 11.184], [2.347, 10.496, 7.365], [7.518, 0.065, 15.157], [4.578, 6.407, 7.844], [7.827, 3.872, 9.147], [1.676, 7.537, 18.846], [6.721, 2.03, 12.115], [6.978, 2.501, 9.616], [7.896, 7.128, 8.012], [5.435, 1.147, 6.776], [3.135, 2.264, 6.268], [9.962, 4.317, 7.056], [1.84, 3.271, 14.086], [4.354, 2.448, 8.671], [2.32, 7.533, 7.754], [6.473, 6.124, 6.086], [8.878, 5.3, 6.333], [1.109, 0.936, 5.249], [4.154, 8.609, 9.409], [0.96, 6.769, 8.23], [9.624, 3.639, 8.503], [4.681, 8.892, 6.979], [5.628, 5.337, 7.237], [1.851, 1.777, 9.337], [3.78, 10.468, 5.17], [0.786, 0.765, 11.814], [4.447, 2.532, 11.114], [0.952, 9.881, 9.547], [5.885, 5.423, 20.624], [7.14, 1.921, 22.205], [0.459, 1.803, 18.278], [1.761, 4.31, 16.162], [8.608, 5.425, 20.81], [5.886, 1.922, 20.623], [5.848, 0.172, 22.58], [4.107, 6.597, 15.33], [5.846, 7.178, 22.579], [4.736, 7.06, 19.083], [2.048, 0.506, 18.344], [7.751, 7.993, 15.585], [0.593, 3.674, 22.571], [9.724, 7.173, 21.098], [8.486, 5.805, 16.647], [9.56, 8.069, 17.737], [7.014, 7.35, 18.04], [3.578, 1.847, 18.032], [5.16, 3.359, 15.632], [7.142, 8.92, 22.205], [5.593, 2.079, 17.164], [3.36, 1.924, 20.819], [5.888, 8.918, 20.621], [9.722, 3.673, 21.097], [0.594, 0.173, 22.572], [4.506, 8.377, 16.901], [8.61, 8.922, 20.811], [4.6, 3.748, 18.982], [0.204, 2.938, 16.519], [4.472, 7.176, 21.109], [8.255, 9.075, 12.762], [8.289, 7.171, 22.628], [3.034, 3.673, 22.631], [2.684, 5.514, 14.71], [5.846, 3.676, 22.58], [0.496, 5.253, 17.598], [8.287, 3.673, 22.623], [1.885, 8.922, 22.205], [3.353, 2.967, 16.231], [0.592, 7.173, 22.572], [2.052, 3.183, 18.409], [9.936, 0.198, 19.117], [5.777, 5.335, 18.439], [3.088, 5.639, 17.184], [6.895, 1.77, 18.57], [0.636, 5.417, 20.615], [10.388, 3.594, 12.604], [1.886, 5.421, 22.204], [7.141, 5.423, 22.204], [8.276, 2.079, 16.908], [4.679, 0.264, 18.991], [3.906, 0.457, 16.175], [9.723, 0.174, 21.099], [3.358, 8.926, 20.819], [3.034, 0.174, 22.634], [3.358, 5.425, 20.818], [0.633, 1.921, 20.617], [8.289, 0.172, 22.626], [4.474, 0.174, 21.11], [7.166, 10.342, 18.366], [9.202, 4.128, 17.316], [0.612, 9.19, 18.354], [5.75, 8.95, 18.537], [4.474, 3.676, 21.108], [0.134, 5.134, 14.839], [0.602, 1.796, 13.442], [3.57, 8.564, 14.568], [0.635, 8.918, 20.617], [8.606, 1.922, 20.811], [1.887, 1.923, 22.203], [3.032, 7.173, 22.632], [1.99, 5.674, 18.814], [9.768, 3.355, 19.038], [0.903, 4.655, 13.441], [1.547, 0.421, 14.598], [3.182, 2.735, 9.914], [10.453, 0.218, 16.797], [3.421, 9.397, 16.003], [5.148, 3.592, 13.674], [5.462, 5.204, 16.315], [5.045, 6.548, 13.608], [8.394, 9.186, 14.503], [1.321, 6.431, 9.778], [2.414, 4.199, 10.343], [10.121, 9.095, 14.712]]}, "run_times": ["melt and quench of 2 cells with the learned potential PET-MAD, 64 runs (157 atoms): 1,964 to 4,456 s each on 4 vCPUs (AMD EPYC, Intel Xeon).", "r²SCAN relaxation, 128 runs (157 atoms): 90 to 927 s each on 16 vCPUs (AMD EPYC, Intel Xeon).", "HSE06 single point, 4 runs (157 atoms): 409 to 701 s each on 16 vCPUs (AMD EPYC)."]}